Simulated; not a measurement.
{"formula": "LiCaI3", "space_group": "P2_1/m", "property": "relaxed structure and formation energy", "method": {"name": "r²SCAN+rVV10", "program": "our DFT code"}, "notes": ["A learned potential took the relaxation's first steps, and DFT finished it. No distortion of lower symmetry was looked for, except any that an order of spins or orbitals brings, so the crystal may be unstable against one.", "The values with spin–orbit coupling rest on a further run, with no atom moved. All the others leave it out. In our tests on six compounds, our DFT code and VASP differed by 0.01 eV per atom on average in the coupling's effect on the formation energy.", "The hull is built from a list of measured and predicted phases of these elements, in the same method. Most of those were relaxed by a learned potential and then loosely by DFT, which in a few left the potential's cell as it was.", "A label such as I1 counts that element's sites, in the structure's order.", "The formation energy is relative to bcc Li, fcc Ca and solid I₂.", "Our list of phases has no other structure of this formula, so none was compared.", "The gap of a halide in r²SCAN+rVV10 is typically 25 to 35% too narrow, by our tests.", "With spin–orbit coupling a gap in r²SCAN+rVV10 is usually too narrow, so it needn't be nearer the real one than the gap without."], "values": {"formation_energy_eV_per_atom": -1.638, "energy_above_hull_meV_per_atom": 17, "cohesive_energy_eV_per_atom": 3.28, "band_gap_eV": 4.09, "gap_is_direct": true, "least_direct_gap_eV": 4.09, "density_g_per_cm3": 3.84, "volume_Å3_per_atom": 37.02, "magnetic_order": "none", "formation_energy_with_spin_orbit_eV_per_atom": -1.62, "band_gap_with_spin_orbit_eV": 3.83, "least_direct_gap_with_spin_orbit_eV": 3.83, "dimensions_of_bonding": 3, "is_polar": false, "nearest_neighbours_Å": {"Li–I": 2.72, "Ca–I": 3.1}, "neighbours": {"Li": "4 I (1 at 2.72, 2 at 2.76 and 1 at 2.82 Å) [LiI₄ tetrahedron, angles 100 to 124°]", "Ca": "6 I (2 at 3.10, 1 at 3.13 and 3 at 3.15 Å) [CaI₆ octahedron, angles 87 to 94°]", "I1": "3 Li (2 at 2.76 and 1 at 2.82 Å) and 1 Ca at 3.15 Å", "I2": "1 Li at 2.72 Å and 2 Ca at 3.10 Å", "I3": "3 Ca (1 at 3.13 and 2 at 3.15 Å)"}, "shortest_distances_of_other_pairs_Å": {"Li–Li": 3.59}, "lowest_mixture_of_other_formulas": [{"formula": "CaI2", "space_group": "P-3m1", "share_of_atoms": 0.6, "formation_energy_eV_per_atom": -1.849, "structure_is_from": "the Materials Project"}, {"formula": "LiI", "space_group": "Fm-3m", "share_of_atoms": 0.4, "formation_energy_eV_per_atom": -1.365, "structure_is_from": "the Materials Project"}], "energy_above_that_mixture_meV_per_atom": 17}, "structure": {"cell": {"a": 7.579, "b": 4.543, "c": 10.767, "beta": 93.02}, "sites": [["Li", "2e", 0.1313, 0.25, 0.415], ["Ca", "2e", 0.4016, 0.25, 0.8315], ["I", "2e", 0.0456, 0.25, 0.6665], ["I", "2e", 0.467, 0.25, 0.337], ["I", "2e", 0.7491, 0.25, 0.002]], "relaxed_in": "r²SCAN+rVV10", "before_relaxation": {"source": "a calculated one from the Alexandria database", "space_group": "P2_1/m", "cell": {"a": 7.919, "b": 4.615, "c": 11.013, "beta": 93.07}, "sites": [["Li", "2e", 0.1085, 0.25, 0.4015], ["Ca", "2e", 0.4186, 0.25, 0.8279], ["I", "2e", 0.0763, 0.25, 0.6576], ["I", "2e", 0.4366, 0.25, 0.3291], ["I", "2e", 0.7356, 0.25, 0.0143]]}}, "notes_on_the_results": {"notes": ["Through its 4 I, Li shares edges with 2 Li, and corners with 2 Li (Li–I–Li 111°) and 5 Ca. Through its 6 I, Ca shares edges with 4 Ca, and corners with 5 Li.", "No moments survive from a start with parallel spins.", "The band gap is direct, at Γ."], "on_the_method": {"known_error": "On compounds with a large volume per atom in our tests, it missed measured formation enthalpies by 0.06 eV per atom and volumes by 1.7% on average. Its competing phases and elements may have used any of our builds. Put on one zero, their energies agreed within 0.13 meV per atom in nine of ten, but about one magnetic run in fifty ended in another state."}}, "run_times": {"relaxation_and_ground_state": ["The learned potential PET-MAD, first guess at the structure, which DFT may not use (10 atoms): 11 s on 4 vCPUs (Intel Xeon).", "Our DFT code, r²SCAN+rVV10 single point, 2 runs (10 atoms): 11 s (18 k-points) and 22 s (24 k-points, spin-polarised) on 4 vCPUs (Intel Xeon).", "Our DFT code, r²SCAN+rVV10 relaxation, 2 runs (10 atoms): 13 s (24 k-points, 7 steps) and 16 s (96 k-points, 2 steps) on 16 vCPUs (Intel Xeon).", "Our DFT code, r²SCAN+rVV10 single point with band energies (10 atoms, 24 k-points, bands at 68 k-points): 16 s on 16 vCPUs (Intel Xeon).", "Our DFT code, r²SCAN+rVV10 single point with band energies (10 atoms, 24 k-points, bands at 5 k-points): 14 s on 4 vCPUs (Intel Xeon).", "Our DFT code, r²SCAN+rVV10+SOC single point with band energies, 2 runs (10 atoms, 18 k-points): 17 s (bands at 9 k-points) and 24 s (with a search for the band edges over many further k-points) on 16 vCPUs (Intel Xeon).", "Together these used 27 vCPU-minutes."]}}